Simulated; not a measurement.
{"formula": "Cs2S2O3·H2O", "space_group": "C2/m", "property": "dielectric response", "method": {"name": "r²SCAN perturbation theory, at 0 K", "program": "dft"}, "notes": ["Harmonic stretches of bonds to H lie several per cent above the real ones.", "Any group that turns in the real crystal, and would add to the static permittivity, is held here in one orientation.", "The indices and the reflectance, at normal incidence, hold well below the gap and above the vibrations, and the polarisability is by Clausius and Mossotti's relation. A single permittivity is a mean over directions, and the single index and the reflectance follow from the mean electronic permittivity. The principal indices are listed lowest first, and the birefringence is their spread.", "Tensors have x along a and y in the plane of a and b, and a Born tensor is that of the atom at its site's listed position, with a row for each direction of the field. An element's sites are numbered in the structure's order.", "The listed frequencies are harmonic, at Γ and transverse, with each degenerate set given once. Stability away from Γ wasn't calculated.", "The remaining notes are on the crystal's structure and ground state.", "The gap in r²SCAN is typically 20 to 30% too narrow, by our tests."], "values": {"static_permittivity": 6.4, "electronic_permittivity": 2.72, "ionic_permittivity": 3.68, "refractive_index": 1.65, "principal_refractive_indices": [1.613, 1.644, 1.69], "birefringence": 0.077, "reflectance_below_the_gap": 0.06, "electronic_polarisability_Å3_per_formula_unit": 16.0, "static_permittivity_tensor": [[5.73, 0, -0.34], [0, 6.01, 0], [-0.34, 0, 7.46]], "electronic_permittivity_tensor": [[2.61, 0, -0.05], [0, 2.7, 0], [-0.05, 0, 2.84]], "born_charges_e": [{"site": "Cs1", "mean": 1.43, "tensor": [[1.38, 0, -0.05], [0, 1.49, 0], [-0.02, 0, 1.43]]}, {"site": "Cs2", "mean": 1.3, "tensor": [[1.45, 0, 0.06], [0, 1.31, 0], [0.05, 0, 1.12]]}, {"site": "H", "mean": 0.53, "tensor": [[0.32, -0.26, -0.03], [-0.33, 0.96, 0.02], [-0.07, 0.11, 0.32]]}, {"site": "S1", "mean": -1.22, "tensor": [[-0.9, 0, 0.01], [0, -1.26, 0], [-0.06, 0, -1.5]]}, {"site": "S2", "mean": 3.16, "tensor": [[2.72, 0, -0.21], [0, 2.79, 0], [0.07, 0, 3.96]]}, {"site": "O1", "mean": -1.14, "tensor": [[-0.82, 0, 0.05], [0, -1.7, 0], [0.11, 0, -0.91]]}, {"site": "O2", "mean": -1.51, "tensor": [[-1.93, 0, -0.39], [0, -1.07, 0], [-0.71, 0, -1.53]]}, {"site": "O3", "mean": -1.54, "tensor": [[-1.27, 0.51, 0.29], [0.48, -1.74, -0.43], [0.35, -0.63, -1.6]]}], "infrared_active_frequencies_cm-1": [49, 55, 64, 76, 82, 90, 97, 99, 119, 141, 155, 161, 330, 333, 416, 510, 529, 532, 577, 620, 636, 987, 1141, 1144, 1638, 3459, 3507], "permittivity_that_each_adds": [0.06, 0.03, 0.0, 1.19, 0.41, 0.15, 0.72, 0.24, 0.11, 0.21, 0.08, 0.0, 0.0, 0.0, 0.01, 0.08, 0.02, 0.04, 0.06, 0.11, 0.0, 0.05, 0.05, 0.04, 0.0, 0.0, 0.01], "other_optical_frequencies_cm-1": [32, 39, 54, 56, 66, 68, 83, 94, 96, 96, 111, 123, 141, 148, 169, 325, 330, 417, 523, 523, 558, 601, 612, 669, 1015, 1133, 1136, 1645, 3464, 3506], "highest_polar_longitudinal_frequency_cm-1": 3535}, "structure": {"cell": {"a": 11.281, "b": 5.82, "c": 11.259, "beta": 95.15}, "sites": [["Cs", "4i", 0.1521, 0, 0.4215], ["Cs", "4i", 0.2289, 0, 0.8509], ["H", "8j", 0.0493, 0.1341, 0.1154], ["S", "4i", 0.4544, 0, 0.1296], ["S", "4i", 0.4665, 0, 0.3119], ["O", "4i", 0.1017, 0, 0.1206], ["O", "4i", 0.4055, 0, 0.6467], ["O", "8j", 0.0926, 0.2906, 0.6488]], "relaxed_in": "r²SCAN", "starting_structure": "a calculated one from the Materials Project"}, "ground_state": {"method": "r²SCAN", "program": "dft", "energy_above_hull_meV_per_atom": 28, "magnetic_order": "none"}, "notes_on_the_results": {"notes": ["Of the 3.68 that the ions add to the mean permittivity, 1.19 comes from the vibration at 76 cm⁻¹ (kinetic energy 54% O, 28% Cs and 16% S), 0.72 from that at 97 cm⁻¹ (57% O, 21% Cs and 21% S) and 0.41 from that at 82 cm⁻¹ (46% O, 31% S and 19% Cs). The polar vibrations' mean frequency, weighted by what each adds and taken over inverse squares, is 93 cm⁻¹. That leaves out those under 76 cm⁻¹, which together add only 0.09.", "The lowest optical vibration's kinetic energy is 65% Cs, 17% S and 17% O, and the highest one's 92% H.", "The structure's symmetry forbids piezoelectricity."], "on_the_method": {"known_error": "In our tests against measurements, in r²SCAN, electronic permittivities of main-group and closed-shell compounds were typically 4% too high (65 crystals), and static ones under 20 were 4% off (85, mostly measured at room temperature), but no tested crystal was molecular or hydrogen-bonded."}}, "run_times": {"this_property": ["r²SCAN DFPT Γ-point phonons, permittivity and Born charges with their ground state (20 atoms, 24 k-points, further k-points of its own for the field's response): 36 s on 16 vCPUs (AMD EPYC)."]}}